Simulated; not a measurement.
{"formula": "Ba2GeSe", "space_group": "Cmcm", "property": "band gap", "method": {"name": "HSE06, without phonons or spin–orbit coupling", "program": "dft", "known_error": "In our tests HSE06 closed several narrow gaps, of up to 0.3 eV, and an optical one of 0.75 eV. A zero can also be false where the real crystal has a lower symmetry."}, "notes": ["The calculation keeps the crystal's symmetry, so it could miss a gap that needs orbitals or charges to order, or atoms to pair."], "values": {"band_gap_eV": 0.0}, "structure": {"cell": {"a": 4.896, "b": 25.696, "c": 4.441}, "sites": [["Ba", "4c", 0, 0.0627, 0.25], ["Ba", "4c", 0, 0.3156, 0.25], ["Ge", "4c", 0, 0.4698, 0.25], ["Se", "4c", 0, 0.1892, 0.25]], "relaxed_in": "r²SCAN+rVV10", "starting_structure": "a calculated one from the Alexandria database"}, "ground_state": {"method": "r²SCAN+rVV10", "program": "dft", "energy_above_hull_meV_per_atom": 39, "band_gap_eV": 0.0, "magnetic_order": "none"}, "notes_on_the_results": {"notes": ["The valence and conduction bands overlap, by at least 0.49 eV."]}, "run_times": {"this_property": ["HSE06 single point with band energies (8 atoms, 60 k-points, bands at 6 k-points): 2.2 min on 16 vCPUs (AMD EPYC)."]}}